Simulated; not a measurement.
{"formula": "La2Pd15Au2", "space_group": "R-3m", "property": "relaxed structure and formation energy", "method": {"name": "r²SCAN", "program": "dft", "known_error": "On alloys and other crystals with few anions or none in our tests, it missed measured formation enthalpies by 0.05 eV per atom and volumes by 1.5% on average. Its competing phases and elements may have used any of our builds. Put on one zero, their energies agreed within 0.13 meV per atom in nine of ten, but about one magnetic run in fifty ended in another state."}, "notes": ["A learned potential took the relaxation's first steps, and DFT finished it. No distortion of lower symmetry was looked for, except any that an order of spins or orbitals brings, so the crystal may be unstable against one.", "The values with spin–orbit coupling rest on a further run, with no atom moved. All the others leave it out.", "The hull is built from a list of measured and predicted phases of these elements, in the same method. Most of those were relaxed by a learned potential and then loosely by DFT, which in a few left the potential's cell as it was.", "In our tests the cohesive energies of 22 transition metals missed by 0.4 eV per atom on average, and a compound carries its elements' errors in proportion.", "The states at the Fermi level are averaged over about 0.1 eV.", "A label such as Pd1 counts that element's sites, in the structure's order.", "The formation energy is relative to double hcp La, fcc Pd (ferromagnetic in r²SCAN, unlike the real metal; the moments lower that metal by about 10 meV per Pd atom) and fcc Au.", "Our list of phases has no other structure of this formula, so none was compared."], "structure": {"cell": {"a": 9.161, "c": 13.608}, "sites": [["La", "6c", 0, 0, 0.3397], ["Pd", "9d", 0.5, 0, 0.5], ["Pd", "18f", 0.3038, 0, 0], ["Pd", "18h", 0.1642, 0.8358, 0.4876], ["Au", "6c", 0, 0, 0.101]], "relaxed_in": "r²SCAN", "before_relaxation": {"source": "a calculated one from the Alexandria database", "space_group": "R-3m", "cell": {"a": 9.249, "c": 13.721}, "sites": [["La", "6c", 0, 0, 0.3395], ["Pd", "9d", 0.5, 0, 0.5], ["Pd", "18f", 0.3052, 0, 0], ["Pd", "18h", 0.1643, 0.8357, 0.4876], ["Au", "6c", 0, 0, 0.1014]]}}, "values": {"formation_energy_eV_per_atom": -0.383, "energy_above_hull_meV_per_atom": 24, "cohesive_energy_eV_per_atom": 4.39, "band_gap_eV": 0.0, "states_at_fermi_level_per_eV_per_atom": 1.04, "unenhanced_sommerfeld_coefficient_mJ_per_K2_per_mol_of_atoms": 2.44, "density_g_per_cm3": 11.42, "volume_Å3_per_atom": 17.35, "magnetic_order": "none", "formation_energy_with_spin_orbit_eV_per_atom": -0.383, "band_gap_with_spin_orbit_eV": 0.0, "states_at_fermi_level_with_spin_orbit_per_eV_per_atom": 1.04, "dimensions_of_bonding": 3, "is_polar": false, "nearest_neighbours_Å": {"Pd–Pd": 2.63, "Au–Au": 2.75, "La–Pd": 3.2}, "neighbours": {"La": "18 Pd at 3.20 to 3.54 Å and 1 Au at 3.25 Å", "Pd1": "8 Pd at 2.67 Å, 2 Au at 2.79 Å and 2 La at 3.54 Å [icosahedron]", "Pd2": "8 Pd at 2.67 to 2.82 Å, 2 Au at 3.10 Å and 2 La at 3.20 Å", "Pd3": "8 Pd at 2.63 to 2.82 Å, 1 Au at 2.89 Å and 3 La (1 at 3.29, 1 at 3.46 and 1 at 3.51 Å) [distorted icosahedron]", "Au": "1 Au at 2.75 Å, 12 Pd (3 at 2.79, 3 at 2.89 and 6 at 3.10 Å) and 1 La at 3.25 Å"}, "lowest_mixture_of_other_formulas": [{"formula": "LaPd4Au", "space_group": "Cmmm", "share_of_atoms": 0.632, "formation_energy_eV_per_atom": -0.644, "structure_is_by_analogy": true}, {"formula": "Pd", "share_of_atoms": 0.368}], "energy_above_that_mixture_meV_per_atom": 24}, "notes_on_the_results": {"notes": ["The relaxed crystal is itself among the listed phases, one from Alexandria.", "No lower state came from starting with parallel or opposed spins."]}, "run_times": {"relaxation_and_ground_state": ["The learned potential PET-MAD, first guess at the structure, which DFT may not use (19 atoms): 11 s on 4 vCPUs (Intel Xeon).", "r²SCAN single point, 15 runs: from 12 s (19 atoms, 108 k-points, light settings) to 8.9 min (38 atoms, 4×4×4 k-mesh, spin-polarised, light settings) on 4 vCPUs, summing to 23 min.", "r²SCAN single point, 3 runs (19 atoms, 108 k-points, spin-polarised, light settings): 8 to 14 s each on 16 vCPUs (Intel Xeon 6975P-C), summing to 33 s.", "r²SCAN single point (19 atoms, 108 k-points, spin-polarised, light settings): 5 s on one H100 GPU.", "r²SCAN relaxation (19 atoms, 112 k-points, 5 steps): 49 s on 4 vCPUs (Intel Xeon Platinum 8259CL).", "r²SCAN single point with band energies (19 atoms, 175 k-points, bands at 100 k-points): 90 s on 4 vCPUs (Intel Xeon 6975P-C).", "r²SCAN single point with density of states (19 atoms, 80 k-points, 640-point k-mesh for the density of states): 47 s on 4 vCPUs (AMD EPYC).", "r²SCAN+SOC single point with density of states (19 atoms, 80 k-points, 640-point k-mesh for the density of states): 59 s on 16 vCPUs (AMD EPYC).", "Together these used 2.2 vCPU-hours and 5 s of an H100."]}}